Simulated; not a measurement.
{"step": "SiHCl* → SiCl* + H*", "face": "Mo(321)", "about": "Part of a network of reactions for the thermal atomic layer deposition of Mo on itself. The slab was cut from the crystal at rev-vdW-DF2's lattice (a = 3.149 Å), and is 8.2 Å thick, with its lowest 45% of atoms held. It has narrow (110) terraces, between close-packed steps. In rev-vdW-DF2's tests of this slab with Cl, CO and an adatom, a finer k-mesh than the energies' moved an energy of adsorption by up to 0.02 eV (0.9%), a wider cell (where the site was the same) by 0.010 eV (0.5%), and more held layers by 0.007 eV (0.4%), where the percentages are of those energies' mean size.", "method": "Plane-wave PAW DFT in our DFT code. rev-vdW-DF2 made the structures and vibrations, from starts that learned potentials proposed, and r²SCAN+rVV10, optB88-vdW and RPBE are single points on those structures. optB88-vdW is close kin to rev-vdW-DF2, so their agreement shows little, and RPBE has no dispersion, so it binds large fragments too weakly. A star marks what is adsorbed. Each fragment is alone in its cell on a clean face, where a film that grows is crowded and rough. Energies are electronic, with no zero-point energy unless they say so. The slab is Mo66, with its lowest 30 atoms held, in a cell of 1.11 nm² by 22.5 Å, with a dipole correction. Its k-mesh is 2×2 shifted for structures and 3×3 for energies, which are extrapolated from a Gaussian smearing of 0.2 eV. Each energy had a search for lower electronic states. rev-vdW-DF2's also tested for a magnet, and the other methods have spin only where it found one. Wavenumbers are with the slab held still, so by the reduced mass the stretch of a bond to one of its atoms is too low, by up to about half where that atom is much the lighter. Reactants and products are each at their lowest found, and apart, from runs that aren't among those timed here. Atoms count as bonded within 1.22 times the sum of their covalent radii plus 0.1 Å, and hollows of different stacking aren't told apart.", "search": "The learned potential PET-MAD began 18 scans and 40 guesses with the bonds half made, and refined the lowest, which it also tried at 24 other places. Another learned potential climbed from 32 copies of the lowest tops. DFT tried 3 of the lowest paths, and a lower one may exist. Moves between sites and conformers are taken to be faster than the step. One calculator jumped between all these structures, which is the likely cause of any warning on its trajectory's energy.", "known_errors": ["Against 15 barriers of small molecules on Ru, Rh, Ir and NiAl, derived from measurements (three are those of functionals that match molecular beams, one of them RPBE), the mean absolute error was 0.41 eV (46% of the mean size) in rev-vdW-DF2, 0.50 (55%) in r²SCAN+rVV10, 0.35 (39%) in optB88-vdW and 0.16 (18%) in RPBE. On average rev-vdW-DF2 put the 7 from the gas 0.56 eV (77%) too low, the 5 splittings on the surface 0.29 eV (31%) too low and the 3 recombinations 0.28 eV (22%) too high. In rev-vdW-DF2, 29 differences between them of over 0.2 eV (0.87 on average) were 58% off, and 86% had the right sign. So rev-vdW-DF2 missed our pass mark (0.2 eV and 25%, with differences under 50% off and 85% right in sign). RPBE met it. Trends between faces are barely tested. No measured case had a halogen, a precursor or a large ligand, or was on Mo or a silicide.", "A random 162 steps were searched again on PET-MAD alone, about three times as hard and from another seed. In rev-vdW-DF2 its top was over 0.1 eV lower (about 14% of a typical barrier) in 24, and that much higher in 11. Only 10 of the lower ones were converged saddles that lead to the products, and those were at most 0.5 eV lower.", "As a test of the program alone, VASP made r²SCAN+rVV10 single points on the same structures for 1099 steps of smaller fragments without spin. Its barriers differed from our DFT code's by a mean 0.004 eV (0.6% of their mean size), and by at most 0.03."], "outcome": "The top is a saddle that was converged on DFT's forces, with a negative curvature along its mode. DFT relaxations from its two sides gave the structures before and after it. Those could stop at 0.05 eV/Å, so either may be a shelf and no true minimum.", "top_above_the_reactants_eV": {"rev-vdW-DF2": 0.04, "r²SCAN+rVV10": 0.04, "optB88-vdW": 0.06, "RPBE": 0.01, "range": "0.05 eV, of values near zero (0.02 eV without RPBE)"}, "reaction_energy_eV": {"rev-vdW-DF2": -0.51, "r²SCAN+rVV10": -0.54, "optB88-vdW": -0.51, "RPBE": -0.56, "range": "0.05 eV, 9% of their mean size (0.03 eV without RPBE)", "signs": "agree"}, "rates": {"about": "By transition-state theory, at kT/h over the highest in free energy of the top and the two sides, with no tunnelling, diffusion or count of equivalent paths. Where two fragments meet, a constant is per site, and is to be multiplied by both coverages. The adsorbate's atoms vibrate harmonically on a rigid slab, with imaginary modes and those under 50 cm⁻¹ raised to that, which understates the entropy of what is loosely bound.", "°C": [200, 300, 400], "forward": {"rev-vdW-DF2_zero_point_change_to_the_top_eV": -0.05, "rev-vdW-DF2_prefactor_over_the_top_at_300_°C_per_s": "7.7e+12", "log10_rate_constant_per_s": {"rev-vdW-DF2": [12.9, 13.0, 13.0], "r²SCAN+rVV10": [12.9, 13.0, 13.0], "optB88-vdW": [12.8, 12.9, 12.9], "RPBE": [13.0, 13.1, 13.1], "range": [0.2, 0.2, 0.2], "range_without_RPBE": [0.1, 0.1, 0.1]}}, "backward": {"rev-vdW-DF2_zero_point_change_to_the_top_eV": -0.04, "rev-vdW-DF2_prefactor_over_the_top_at_300_°C_per_s": "5.4e+12", "log10_rate_constant_per_s": {"rev-vdW-DF2": [7.3, 8.3, 9.0], "r²SCAN+rVV10": [6.9, 8.0, 8.7], "optB88-vdW": [7.1, 8.2, 8.9], "RPBE": [6.8, 7.9, 8.7], "range": [0.5, 0.4, 0.3], "range_without_RPBE": [0.4, 0.3, 0.3]}}}, "in_rev-vdW-DF2": {"apart": {"SiHCl*": "Si to 6 Mo; H to 1 Mo", "H*": "H to 2 Mo", "SiCl*": "Si to 6 Mo"}, "along_the_path": {"before": {"eV_against_the_top_on_the_structures_mesh": -0.04, "parting_Si1–H2_Å": 1.7, "bonded": "Si to 6 Mo; H to 1 Mo"}, "top": {"eV_against_the_top_on_the_structures_mesh": 0.0, "parting_Si1–H2_Å": 1.95, "bonded": "Si to 6 Mo; H to 1 Mo"}, "after": {"eV_against_the_top_on_the_structures_mesh": -0.58, "parting_Si1–H2_Å": 3.42, "bonded": "Si to 6 Mo; H to 2 Mo"}}, "at_the_top": {"bonds_to_the_slab_Å": {"Si1–Mo(s)": [2.55, 2.55, 2.59, 2.8, 3.12, 3.19], "H2–Mo(s)": [1.81]}, "own_bonds_Å": {"Si1–Cl3": 2.12}, "bader_charge_e": -0.64, "bader_charges_e": {"Si1": 0.49, "H2": -0.39, "Cl3": -0.74}, "work_function_eV": {"clean": 4.45, "with_it": 4.83}, "d_band_centre_of_the_bonded_atoms_when_clean_eV": -0.2, "largest_move_of_a_slab_atom_Å": 0.09, "wavenumbers_cm-1": "431i 43 79 165 208 233 467 488 1542", "structure_Å": "Si1 0.00 0.00 0.75; H2 0.11 -1.82 1.43; Cl3 -0.17 0.76 2.72; Mo(s) -1.08 0.44 -1.52; Mo(s) 0.99 -1.44 -1.44; Mo(s) -0.09 2.84 -0.70; Mo(s) 1.91 0.97 -0.71; Mo(s) -3.02 -0.35 0.03; Mo(s) -1.02 -2.23 0.07"}}, "run_times": ["a search for a fragment's poses with the learned potential PET-MAD (69 atoms): 120 s on 16 vCPUs (Intel Xeon).", "a search for a step's saddles with the learned potential PET-MAD (69 atoms): 570 s on 16 vCPUs (Intel Xeon).", "rev-vdW-DF2 search for a saddle and its ends in our DFT code, with the learned potential PET-MAD choosing the steps, 2 runs (69 atoms): 414 to 516 s each on 16 vCPUs (AMD EPYC).", "rev-vdW-DF2 relaxation of a slab in our DFT code (66 atoms): 29 s on 16 vCPUs (AMD EPYC).", "rev-vdW-DF2 single point on a slab in our DFT code, with a search for lower electronic states, 3 runs (66 to 69 atoms): 15 to 262 s each on 16 vCPUs (AMD EPYC).", "r²SCAN+rVV10 single point on a slab in our DFT code, with a search for lower electronic states, 2 runs (66 to 69 atoms): 109 to 176 s each on 16 vCPUs (AMD EPYC).", "optB88-vdW single point on a slab in our DFT code, with a search for lower electronic states, 2 runs (66 to 69 atoms): 31 to 146 s each on 16 vCPUs (AMD EPYC, Intel Xeon).", "RPBE single point on a slab in our DFT code, with a search for lower electronic states, 2 runs (66 to 69 atoms): 29 to 45 s each on 16 vCPUs (AMD EPYC).", "searches for saddles and their ends with a learned potential, and not DFT (69 atoms): 21 s on one shared H100.", "rev-vdW-DF2 force constants of an adsorbate by finite differences in our DFT code (69 atoms): 239 s on 16 vCPUs (AMD EPYC)."]}